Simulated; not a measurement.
{"formula": "As2Se3", "space_group": "P-1", "property": "band gap under pressure", "method": {"name": "r²SCAN+rVV10, from cells of slightly less and more volume with the shape and atoms relaxed, at 0 K", "program": "dft", "known_error": "In our tests of r²SCAN on nine mostly stiff crystals without moments, the gap's dE/d ln V was on average 1.0 eV from the measured one and its dE/dP 7 meV per GPa, though a soft crystal's error per GPa can be many times that."}, "notes": ["Its molecules, chains or layers are only weakly bound to one another, so the modulus, and any slope per GPa, is rough.", "The remaining notes are on the crystal's structure and ground state.", "The gap in r²SCAN+rVV10 is typically 20 to 30% too narrow, by our tests."], "values": {"gap_slope_with_pressure_meV_per_GPa": -174, "gap_slope_with_log_volume_eV": 2.71, "least_direct_gap_slope_with_log_volume_eV": 2.4, "hydrostatic_bulk_modulus_GPa": 15.5}, "measured": ["Measured on As2Se3 (amorphous): bulk modulus 14 GPa.", "Measured on As2Se3 (amorphous): bulk modulus 14.37 GPa (298 K, adiabatic).", "Measured on As2Se3 (phase not stated): pressure slope of the gap -140 meV/GPa (single crystal, 274 K, shift of optical absorption edge).", "Measured on As2Se3 (amorphous): pressure slope of the gap -76 meV/GPa (298 K, optical gap, hydrostatic)."], "structure": {"cell": {"a": 6.063, "b": 9.103, "c": 10.547, "alpha": 102.12, "beta": 102.63, "gamma": 89.73}, "sites": [["As", "2i", 0.0573, 0.1292, 0.1643], ["As", "2i", 0.1786, 0.8173, 0.3373], ["As", "2i", 0.3925, 0.6878, 0.6667], ["As", "2i", 0.3942, 0.3701, 0.8275], ["Se", "2i", 0.0545, 0.2848, 0.8804], ["Se", "2i", 0.0854, 0.0779, 0.3829], ["Se", "2i", 0.2316, 0.3792, 0.2438], ["Se", "2i", 0.2604, 0.4275, 0.6104], ["Se", "2i", 0.3219, 0.7824, 0.8853], ["Se", "2i", 0.4955, 0.881, 0.2551]], "relaxed_in": "r²SCAN+rVV10", "starting_structure": "a guess, made by putting other elements into another crystal's structure, and relaxing or resizing it with learned potentials"}, "ground_state": {"method": "r²SCAN+rVV10", "program": "dft", "energy_above_hull_meV_per_atom": 21, "band_gap_eV": 1.42, "magnetic_order": "none"}, "notes_on_the_results": {"notes": ["With 2% less and more volume (steps of 0.02 in ln V), and the shape and atoms relaxed, the pressure changes by +0.33 and −0.29 GPa, which is a bulk modulus of 15.5 GPa. Each 1% of volume changes a by 0.13%, b by 0.41% and c by 0.44%, and the angles too.", "The r²SCAN+rVV10 gap changes by −54 meV when squeezed and by +54 meV when stretched, so dE/d ln V is 2.71 eV and dE/dP is −174.2 meV per GPa.", "The least direct gap changes by −49 meV when squeezed and by +47 meV when stretched, so its dE/d ln V is 2.40 eV and its dE/dP is −154.2 meV per GPa.", "The remaining notes are on the crystal's structure and ground state.", "The crystal lies 21 meV per atom above another structure of this formula, a measured one (COD 9011471) in space group P2_1/c."]}, "run_times": {"this_property": ["r²SCAN+rVV10 relaxation in a fixed cell, 11 runs (20 atoms, 72 k-points): from 23 s (1 step) to 2.0 min (6 steps) on 16 vCPUs (AMD EPYC), summing to 13 min.", "r²SCAN+rVV10 single point with band energies, 3 runs (20 atoms): from 18 s (20 k-points, bands at 38 k-points) to 29 s (24 k-points, bands at 81 k-points) on 16 vCPUs (AMD EPYC), summing to 76 s.", "Together these used 3.8 vCPU-hours."]}}